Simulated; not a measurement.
{"formula": "BaAg2AuZn", "space_group": "Imm2", "property": "optical response and colour of a metal", "method": {"name": "r²SCAN", "program": "dft", "known_error": "In our tests on 21 metals, its reflectance near 633 nm missed the measured one by 4 percentage points in the median, but by 19 to 28 in copper, TiN and AuAl₂, and in an earlier test by 38 in VN."}, "notes": ["The spectrum is that of independent particles, without local fields or spin–orbit coupling. The free electrons' damping isn't calculated, but taken as 0.1 eV. The transitions between bands are smeared by 0.1 eV, and their lifetimes, which would smooth peaks and dips, are left out.", "A reflectance is a flat surface's at normal incidence, and the colour is that of its mirror reflection in daylight. They and ε are means over polarisations. The film is free-standing and has that mean ε, and the sunlight is AM1.5G. The sphere is far smaller than the wavelength, and a value for a range is a mean over photon energy. The dip is the lowest clear local minimum from 390 to 750 nm, and its place is only rough.", "r²SCAN puts the filled d bands of Ag and Au too high, so any transitions from them begin too low, in a true metal by some tenths of an eV.", "The lowest plasmon is taken as the first energy at which ε₁ rises through zero with an ε₂ under 2, or under 5 if that zero is sharp. The strongest peak of energy loss can lie far higher."], "values": {"unscreened_plasma_energy_of_free_electrons_eV": 4.86, "least_unscreened_plasma_energy_over_polarisations_eV": 4.46, "polarisation_of_plasmon_and_onset": "along a", "lowest_plasmon_eV": 7.62, "interband_onset_eV": null, "reflectance_percent": {"450 nm": 65, "550 nm": 61, "633 nm": 66, "650 nm": 67}, "permittivity_at_633_nm": {"ε1": -11, "ε2": 13}, "dip_in_reflectance": {"wavelength_nm": 510, "reflectance_percent": 61}, "interband_ε2": {"0.5 eV": 42, "0.75 eV": 30, "1 eV": 31, "1.25 eV": 25, "1.5 eV": 23, "2 eV": 13, "3 eV": 4.7, "5 eV": 4.3}, "plasmonic_quality_−ε1/ε2_at_633_nm": 0.78, "colour_CIELAB": {"L*": 83, "a*": 4, "b*": -1, "C*": 4}, "sunlight_absorbed_by_an_opaque_piece_percent": 33, "daylight_through_a_10_nm_film_percent": 34, "width_of_hyperbolic_range_eV": 0.0, "absorption_of_a_small_sphere_in_water_um2_per_um3": {"400 to 700 nm": 27, "700 to 1350 nm": 5.2}, "mean_interband_ε2_from_800_to_2500_nm": 29}, "structure": {"cell": {"a": 4.575, "b": 4.633, "c": 11.333}, "sites": [["Ba", "2a", 0, 0, 0], ["Ag", "2a", 0, 0, 0.3739], ["Ag", "2b", 0, 0.5, 0.7469], ["Au", "2a", 0, 0, 0.6168], ["Zn", "2b", 0, 0.5, 0.2436]], "relaxed_in": "r²SCAN", "starting_structure": "a calculated one from the Alexandria database"}, "ground_state": {"method": "r²SCAN", "program": "dft", "energy_above_hull_meV_per_atom": 71, "magnetic_order": "none"}, "notes_on_the_results": {"notes": ["The free electrons' plasma energy is 4.86 eV (5.2 along a, 4.9 along b and 4.5 along c). The plasmon is given for light polarised along a, where the crystal conducts best. That polarisation's ε₁ first rises through zero at 4.12 eV, but with an ε₂ of 3.1 that is too damped to count as a plasmon. With such a loss a zero counts only if its width is under a fifth of its energy, and this one's width is 1.24 eV. The lowest zero that is sharp, or has little loss, is the plasmon at 7.62 eV. By axis, the lowest plasmons are: 7.62 eV (a zero at 4.12 eV is too damped) along a, 7.59 eV (a zero at 4.28 eV is too damped) along b and 7.25 eV (a zero at 0.82 eV is too damped) along c.", "Up to 8 eV, the mean ε₂ of the transitions between bands has a local peak of 4.6 at 4.8 eV. For light polarised along a, the ε₂ of the transitions between bands is already over 1 at 0.3 eV, the lowest energy that is looked at, so no onset is given. A clear window, in which it stays under 1 just above the plasmon, is looked for only where the plasmon lies under 5 eV.", "At 633 nm, depending on the polarisation, it reflects 64% along a, 65% along b and 70% along c, a contrast of 6 points.", "Between 0.5 and 5 eV, a small sphere of it in water absorbs with its most prominent peak at 3.37 eV, where its cross-section for each volume is 107 μm² per μm³ and ε is −2.7 + 2.7i for the polarisation that absorbs most. The sphere's plasmon needs ε₁ near −3.5 and a small ε₂.", "From 7.25 eV to 7.62 eV, ε₁ is negative for one polarisation and positive for another, and that is the widest of several such stretches. But to count as hyperbolic it has to be larger in size than ε₂ in both, and no such range is 0.05 eV wide. Within that stretch it comes nearest at 7.43 eV, where ε is −0.23 + 1.7i along a, −0.16 + 1.8i along b and 0.24 + 1.8i along c."]}, "run_times": {"this_property": ["r²SCAN single point with independent-particle optics (5 atoms, 480 k-points, 240-point k-mesh for the optics, 81 bands, k·p interpolation between the k-points): 64 s on 4 vCPUs (AMD EPYC)."]}}